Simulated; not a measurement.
{"formula": "Sr2LaAg3", "space_group": "Cmmm", "property": "orbital make-up of the electronic states", "method": {"name": "r²SCAN, with Löwdin's projections of the states", "program": "our DFT code", "known_error": "In our tests on 61 crystals, our DFT code and VASP agreed within 0.05 eV on a centre and 1 point on a share nine times in ten, but another choice of orbitals often changes a share by 10 to 60% of itself, and typically moves a centre by 0.1 eV, or by 0.3 for an early metal's d and 0.7 for a metal's p."}, "notes": ["Our DFT code projects the states on free atoms' orbitals, made orthogonal by Löwdin's method, and our own script averages over energy, so counts and shares are approximate.", "A shell's centre is the mean energy of the middle 80% of its filled states, over all its element's atoms, and its marks are the means around their 10% and 90% points. Its count includes its share of the bonds, so a formally empty shell has one too.", "Energies are from the Fermi level, and states are counted down to −12 eV, or −17 for La 5d. A shell may have gaps between its marks, so its centre is a mean and needn't be a level. Weight in a distant band can pull a mark far out, and the centre too.", "Densities of states are of both spins, and are converged to about 5%, except beside narrow peaks and in dips. Those at the Fermi level are averaged over about 0.1 eV, so beside a steep edge they take in its tail.", "The rest of the states lies in shells that aren't named, such as most elements' outer s, or in no orbital, as between the atoms. Most metals' empty p shells aren't projected on, so their neighbours' counts and shares take in part of that weight.", "The empty d shell of Sr is projected on for the shares, and not for the counts.", "The d shells of Sr and La are wide enough to take in part of the neighbours' states, so their weight in the filled states and at the Fermi level can be too high.", "The f shell of La is empty in the free atom, so its count is mixed in from other states, and its weight in the filled states and at the Fermi level depends much on the projection."], "structure": {"cell": {"a": 5.466, "b": 16.469, "c": 7.748}, "sites": [["Sr", "2a", 0, 0, 0], ["Sr", "2d", 0, 0, 0.5], ["Sr", "4i", 0, 0.3327, 0], ["La", "4j", 0, 0.3348, 0.5], ["Ag", "4l", 0, 0.5, 0.2593], ["Ag", "8n", 0, 0.1725, 0.2745]], "relaxed_in": "r²SCAN", "starting_structure": "a calculated one from the Alexandria database"}, "values": {"filled_shells": {"La 5d": {"electrons_per_atom": 2.6, "centre_eV": -1.64, "lower_mark_eV": -4.9, "upper_mark_eV": -0.2}, "La 4f": {"electrons_per_atom": 0.1, "centre_eV": -1.81, "lower_mark_eV": -5.1, "upper_mark_eV": -0.1}, "Ag 4d": {"electrons_per_atom": 9.8, "centre_eV": -4.97, "lower_mark_eV": -5.2, "upper_mark_eV": -4.7}}, "states_at_the_fermi_level_per_eV_per_atom": 0.74, "mean_states_per_eV_per_atom_in_ranges_from_the_fermi_level": {"−1.5 to 0 eV": 0.44, "−0.3 to 0 eV": 0.71, "0 to 0.3 eV": 0.78, "0 to 1.5 eV": 0.82}, "shares_at_the_fermi_level_percent": {"Sr 4d": 33, "La 5d": 30, "Ag 4d": 3, "La 4f": 3, "the rest": 30}, "states_at_the_fermi_level_per_eV_per_atom_of_its_element": {"Sr 4d": 0.75, "La 5d": 1.33, "La 4f": 0.14, "Ag 4d": 0.049}}, "ground_state": {"method": "r²SCAN", "program": "our DFT code", "energy_above_hull_meV_per_atom": 36, "magnetic_order": "none"}, "notes_on_the_results": {"notes": ["Within 1.5 eV of the Fermi level the density of states, per eV and atom and averaged over about 0.1 eV, is highest (1.42) at the upper end of that range. Within 1.5 eV of the Fermi level it is lowest (0.16) at the lower end of that range."]}, "run_times": {"this_property": ["Our DFT code, r²SCAN single point with density of states, 2 runs (12 atoms, 245 k-points, 1,521-point k-mesh for the density of states): 51 to 69 s each on 16 vCPUs (AMD EPYC).", "Of these, the runs added for the analysis of the shells (methods run: r²SCAN) used 14 vCPU-minutes.", "Of these, the runs added for the analysis of the Fermi level (methods run: r²SCAN) used 18 vCPU-minutes.", "A calculation may also rest on runs that weren't added for it."]}}